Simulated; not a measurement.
{"material": "amorphous Al₀.₈Si₀.₂O₁.₆ on InGaAs₂", "family": "amorphous insulators on silicon, germanium and other cubic channels", "design": {"channel": "InGaAs2", "host": "Al", "guest": "Si", "share": 0.2, "nitrogen": 0}, "what": "one periodic stack of amorphous Al₀.₈Si₀.₂O₁.₆ and InGaAs₂(001), with two interfaces", "formula": "Al52Ga24In24As40O116Si13", "method": "A stack is periodic, with two abrupt interfaces on InGaAs₂(001), and has no native oxide, interlayer, hydrogen or fixed charge. Both of the channel's faces end in Ga and In. The insulator has just enough extra anions to take the electrons of the faces' cut bonds. The channel is an unstrained, ordered cell of eight atoms, and not a random alloy. The insulator was melted and quenched between the faces by the learned potential PET-MAD, with every mass set to 25 u, under restraints that keep the channel whole, its back bonds free of anions, the anions apart and the film unpolarised. Then r²SCAN relaxed it for up to about eight steps at one k-point, with the channel's inner planes held, and lined up the two sides by the potentials at their atoms. The insulator's edges are medians over 6 cells of the glass alone, which PET-MAD quenched and r²SCAN relaxed. They are from PBE0 with 1/ε∞ of exact exchange, in one snapshot of PET-MAD's zero-point and 300 K vibrations. The channel's edges are HSE06's at r²SCAN's lattice, with the valence edge raised as spin–orbit coupling raises r²SCAN's. The code is our DFT code, but for the channel's lattice and spin–orbit shift and the glass's ε∞, which are VASP's.", "check_against_measurements": {"summary": "This method failed its check, against internal photoemission from one group on 12 channels and photoemission from seven groups on silicon. Between channels, a change in the insulator's conduction edge over the channel's valence edge was 0.68 eV off (root mean square), where 0.5 was allowed and predicting no change gives 0.70. A change of insulator was 0.69 eV off for electrons, against 0.64, and 0.87 for holes, against 0.92. Without silica, both were about twice as far off as predicting no change. Against internal photoemission, the conduction edges of insulators other than silica lay 0.5 eV too low on silicon, on average, and 0.5 eV too high on germanium. Barriers for holes were 0.7 eV too high on average, and Al₂O₃'s and HfO₂'s on silicon 0.9 to 2.3 eV too high. Nine of the alloy channels weren't compared, SiGe among them. The channel's gap, which the barrier for electrons subtracts, is unchecked, as are the density, the permittivity and the bonds.", "properties": {}}, "caveats": ["The potential feels no long-range field, and it sets where the ions near the interface end up, and so the interface's dipole. Melting eight pairs again in r²SCAN moved their mean barriers by up to 0.7 eV, and the standard errors leave that out.", "A stack has a gap if r²SCAN gives it over 0.3 eV at its one k-point. The others are averaged in, and the mean is unsound if they are the majority.", "By our own rule, a cell is partly crystallised if its cations' strongest Bragg peak is over half a perfect crystal's. Glassy ones have 0.15 to 0.4 of it, and some lie between.", "The hybrid's gaps of these glasses can miss those of real films by about 2 eV either way. Silica's is 9.9 eV against a measured 8.9 (Afanas'ev and Stesmans, 2000)."], "against_photoemission": "This very pair wasn't compared. In the check's Al₂O₃ on InGaAs₂, the insulator's conduction edge over the channel's valence edge is 0.27 eV below one group's measured value, and the barrier for holes is 1.33 eV above what follows from that group's gap of the insulator. This design may miss by another amount.", "this_stack": {"electron_barrier_ev": 3.4, "hole_barrier_ev": 3.613, "r2scan_gap_at_one_k_point_ev": 1.478}, "mean_of_all_stacks": {"electron_barrier_ev": 3.652, "hole_barrier_ev": 3.361, "percent_with_a_gap": 100.0}, "partly_crystallised": false, "strongest_bragg_peak_of_the_cations": 0.242, "mean_atom_of_the_channel_faces": {"bonds_to_insulator_anions": 2.25, "bonds_to_insulator_cations": 0.5, "bonds_along_the_face": 0.0, "share_with_under_four_bonds": 0.0}, "largest_force_left_ev_angstrom": 0.048, "quench_ps": 13.8, "structure_from_learned_potential": {"lattice_angstrom": [[11.782, 0.0, 0.0], [0.0, 11.782, 0.0], [0.0, 0.0, 32.536]], "sites_fractional": [["Ga", 0.0123, 0.985, 0.4412], ["In", 0.2295, 0.2387, 0.4444], ["Ga", 0.0116, 0.5392, 0.4498], ["In", 0.2543, 0.7438, 0.4599], ["Ga", 0.4656, 0.9858, 0.4502], ["In", 0.8353, 0.2769, 0.4661], ["Ga", 0.5702, 0.5223, 0.4506], ["In", 0.7526, 0.7841, 0.4551], ["As", 0.1093, 0.388, 0.4067], ["As", 0.3925, 0.1385, 0.4062], ["As", 0.1335, 0.8585, 0.4031], ["As", 0.4046, 0.6274, 0.4137], ["As", 0.6523, 0.3664, 0.4115], ["As", 0.8898, 0.1286, 0.4079], ["As", 0.6053, 0.8817, 0.4079], ["As", 0.8885, 0.6536, 0.4047], ["Ga", 0.0016, 0.2539, 0.3612], ["In", 0.2565, 0.0051, 0.3624], ["Ga", 0.0072, 0.7554, 0.3586], ["In", 0.2605, 0.5077, 0.3646], ["Ga", 0.5154, 0.2629, 0.3636], ["In", 0.7483, 0.0053, 0.3632], ["Ga", 0.4993, 0.7486, 0.3621], ["In", 0.7606, 0.5082, 0.3635], ["As", 0.1151, 0.125, 0.3168], ["As", 0.385, 0.375, 0.3168], ["As", 0.1151, 0.625, 0.3168], ["As", 0.385, 0.875, 0.3168], ["As", 0.6151, 0.125, 0.3168], ["As", 0.885, 0.375, 0.3168], ["As", 0.6151, 0.625, 0.3168], ["As", 0.885, 0.875, 0.3168], ["Ga", 0.0, 0.0, 0.2716], ["In", 0.25, 0.25, 0.2716], ["Ga", 0.0, 0.5, 0.2716], ["In", 0.25, 0.75, 0.2716], ["Ga", 0.5, 0.0, 0.2716], ["In", 0.75, 0.25, 0.2716], ["Ga", 0.5, 0.5, 0.2716], ["In", 0.75, 0.75, 0.2716], ["As", 0.1151, 0.375, 0.2263], ["As", 0.385, 0.125, 0.2263], ["As", 0.1151, 0.875, 0.2263], ["As", 0.385, 0.625, 0.2263], ["As", 0.6151, 0.375, 0.2263], ["As", 0.885, 0.125, 0.2263], ["As", 0.6151, 0.875, 0.2263], ["As", 0.885, 0.625, 0.2263], ["Ga", 0.0, 0.25, 0.1811], ["In", 0.25, 0.0, 0.1811], ["Ga", 0.0, 0.75, 0.1811], ["In", 0.25, 0.5, 0.1811], ["Ga", 0.5, 0.25, 0.1811], ["In", 0.75, 0.0, 0.1811], ["Ga", 0.5, 0.75, 0.1811], ["In", 0.75, 0.5, 0.1811], ["As", 0.1151, 0.125, 0.1358], ["As", 0.385, 0.375, 0.1358], ["As", 0.1151, 0.625, 0.1358], ["As", 0.385, 0.875, 0.1358], ["As", 0.6151, 0.125, 0.1358], ["As", 0.885, 0.375, 0.1358], ["As", 0.6151, 0.625, 0.1358], ["As", 0.885, 0.875, 0.1358], ["Ga", 0.0045, 0.9993, 0.09], ["In", 0.245, 0.2518, 0.0891], ["Ga", 0.9996, 0.5047, 0.0911], ["In", 0.2384, 0.7567, 0.088], ["Ga", 0.4966, 0.0042, 0.0931], ["In", 0.7455, 0.2562, 0.092], ["Ga", 0.488, 0.5108, 0.0936], ["In", 0.7467, 0.7546, 0.0917], ["As", 0.1066, 0.3816, 0.0442], ["As", 0.3906, 0.127, 0.0459], ["As", 0.1136, 0.8845, 0.037], ["As", 0.3703, 0.6227, 0.0446], ["As", 0.6126, 0.3974, 0.0523], ["As", 0.8902, 0.1345, 0.0497], ["As", 0.6111, 0.8845, 0.0501], ["As", 0.8808, 0.63, 0.0474], ["Ga", 0.9577, 0.2829, 0.0025], ["In", 0.2527, 0.025, 0.9948], ["Ga", 0.9582, 0.7753, 0.0013], ["In", 0.269, 0.468, 0.9971], ["Ga", 0.4958, 0.2788, 0.0105], ["In", 0.7493, 0.0138, 0.0097], ["Ga", 0.4981, 0.753, 0.008], ["In", 0.7433, 0.5113, 0.0022], ["O", 0.3638, 0.5494, 0.6966], ["O", 0.1312, 0.6001, 0.4806], ["O", 0.9331, 0.8451, 0.8183], ["O", 0.1683, 0.4566, 0.5604], ["O", 0.0882, 0.844, 0.7626], ["Si", 0.5327, 0.6581, 0.6087], ["O", 0.5531, 0.5784, 0.8973], ["O", 0.3895, 0.3495, 0.9746], ["Al", 0.8222, 0.5213, 0.7006], ["O", 0.9337, 0.0008, 0.7612], ["O", 0.3335, 0.9176, 0.4692], ["O", 0.9218, 0.8867, 0.4734], ["O", 0.5402, 0.019, 0.4968], ["O", 0.7945, 0.9233, 0.6085], ["O", 0.9959, 0.2293, 0.7295], ["O", 0.6167, 0.2189, 0.7362], ["Al", 0.9832, 0.7298, 0.8458], ["O", 0.8875, 0.4571, 0.4771], ["Al", 0.3156, 0.091, 0.7087], ["O", 0.9665, 0.5178, 0.6069], ["O", 0.4761, 0.9036, 0.8877], ["Si", 0.0349, 0.4368, 0.9345], ["Al", 0.5568, 0.2171, 0.6014], ["O", 0.0718, 0.0778, 0.6836], ["Al", 0.4294, 0.4284, 0.7897], ["Si", 0.9276, 0.951, 0.5954], ["O", 0.2543, 0.1983, 0.6744], ["O", 0.8646, 0.7904, 0.7433], ["O", 0.7897, 0.4518, 0.653], ["Al", 0.375, 0.1632, 0.8029], ["O", 0.699, 0.0193, 0.7896], ["O", 0.51, 0.5647, 0.5735], ["Al", 0.1085, 0.1431, 0.511], ["Al", 0.9453, 0.0899, 0.7131], ["O", 0.5219, 0.4753, 0.4993], ["O", 0.8562, 0.6816, 0.8753], ["O", 0.3004, 0.0074, 0.9315], ["Al", 0.918, 0.3182, 0.765], ["O", 0.9529, 0.5891, 0.8203], ["Al", 0.6379, 0.9135, 0.8884], ["O", 0.5013, 0.4931, 0.8305], ["Al", 0.8844, 0.1999, 0.5531], ["O", 0.2245, 0.2276, 0.8945], ["Al", 0.9049, 0.8047, 0.518], ["O", 0.8612, 0.1111, 0.8503], ["Al", 0.3768, 0.8747, 0.9291], ["O", 0.4463, 0.1929, 0.8996], ["O", 0.3371, 0.5937, 0.5215], ["Al", 0.0959, 0.2341, 0.6857], ["O", 0.1345, 0.6633, 0.5729], ["Al", 0.2713, 0.3498, 0.8626], ["Al", 0.5318, 0.5633, 0.709], ["O", 0.2138, 0.8778, 0.6098], ["O", 0.0063, 0.9241, 0.6327], ["O", 0.8288, 0.0719, 0.6837], ["Si", 0.9565, 0.8606, 0.7693], ["O", 0.8134, 0.3405, 0.9873], ["O", 0.3583, 0.3097, 0.8179], ["Al", 0.4698, 0.3253, 0.9262], ["O", 0.3858, 0.9468, 0.5528], ["O", 0.9479, 0.591, 0.6991], ["Si", 0.2422, 0.7384, 0.8724], ["O", 0.2028, 0.8099, 0.5213], ["O", 0.1627, 0.029, 0.537], ["Al", 0.6952, 0.8433, 0.5751], ["O", 0.2758, 0.8445, 0.8438], ["Al", 0.6444, 0.44, 0.6389], ["O", 0.6306, 0.818, 0.7582], ["O", 0.166, 0.1716, 0.9817], ["O", 0.6495, 0.7234, 0.6007], ["O", 0.3051, 0.499, 0.7751], ["Al", 0.4198, 0.548, 0.8732], ["O", 0.4819, 0.908, 0.796], ["O", 0.5055, 0.147, 0.5604], ["O", 0.9793, 0.4845, 0.8921], ["O", 0.2862, 0.7629, 0.919], ["O", 0.1735, 0.4181, 0.9416], ["Si", 0.8085, 0.5562, 0.5014], ["O", 0.312, 0.7748, 0.7554], ["O", 0.5209, 0.1496, 0.8123], ["Al", 0.7332, 0.2574, 0.9524], ["O", 0.8394, 0.8765, 0.9879], ["O", 0.6024, 0.3552, 0.6803], ["O", 0.9181, 0.0738, 0.5756], ["O", 0.6692, 0.7942, 0.9253], ["O", 0.9817, 0.8543, 0.5613], ["Al", 0.6173, 0.4659, 0.8639], ["O", 0.3882, 0.3879, 0.5521], ["Al", 0.1645, 0.4672, 0.7542], ["Al", 0.7394, 0.7141, 0.7508], ["O", 0.1941, 0.3934, 0.7082], ["Si", 0.259, 0.4779, 0.6755], ["Si", 0.6253, 0.9024, 0.7977], ["O", 0.9323, 0.737, 0.9446], ["O", 0.1649, 0.5634, 0.6531], ["O", 0.977, 0.2136, 0.5123], ["O", 0.4256, 0.8612, 0.9785], ["Al", 0.1315, 0.8127, 0.5699], ["Si", 0.3152, 0.2623, 0.6348], ["Si", 0.4991, 0.9565, 0.6745], ["Al", 0.6563, 0.1697, 0.785], ["O", 0.1262, 0.791, 0.6848], ["O", 0.5598, 0.5669, 0.6503], ["O", 0.7595, 0.5678, 0.9404], ["O", 0.107, 0.7175, 0.8712], ["Al", 0.3218, 0.6266, 0.7444], ["O", 0.7554, 0.4986, 0.5411], ["O", 0.9173, 0.3402, 0.8231], ["Al", 0.1053, 0.5389, 0.6017], ["O", 0.8022, 0.4031, 0.738], ["Al", 0.3938, 0.9258, 0.8408], ["Si", 0.51, 0.0179, 0.5448], ["O", 0.4256, 0.7414, 0.613], ["O", 0.4529, 0.8588, 0.7032], ["Al", 0.7377, 0.3635, 0.5582], ["O", 0.7572, 0.4894, 0.8536], ["Al", 0.9192, 0.3935, 0.6271], ["O", 0.3343, 0.0656, 0.8433], ["Al", 0.4656, 0.8036, 0.751], ["Al", 0.1921, 0.5836, 0.53], ["Al", 0.5602, 0.2013, 0.683], ["O", 0.8546, 0.3104, 0.588], ["O", 0.6954, 0.6017, 0.7159], ["O", 0.211, 0.2559, 0.5087], ["O", 0.2542, 0.2322, 0.593], ["Al", 0.8476, 0.063, 0.7996], ["O", 0.9789, 0.5256, 0.9653], ["O", 0.4691, 0.0825, 0.6986], ["O", 0.1551, 0.4187, 0.8463], ["O", 0.3135, 0.63, 0.8564], ["O", 0.8175, 0.1932, 0.7751], ["O", 0.8011, 0.9412, 0.9021], ["O", 0.5946, 0.9465, 0.5725], ["O", 0.1679, 0.6087, 0.7338], ["O", 0.0079, 0.2993, 0.9444], ["O", 0.7045, 0.6065, 0.4716], ["O", 0.5352, 0.4392, 0.749], ["O", 0.0385, 0.422, 0.774], ["Al", 0.0198, 0.4492, 0.8308], ["Al", 0.1576, 0.2608, 0.9414], ["Al", 0.2688, 0.9445, 0.5174], ["O", 0.6445, 0.1489, 0.6394], ["Al", 0.3654, 0.8747, 0.6031], ["O", 0.6402, 0.0715, 0.8836], ["O", 0.0254, 0.3161, 0.6503], ["Al", 0.2544, 0.3313, 0.5528], ["O", 0.7437, 0.6511, 0.7991], ["Si", 0.8168, 0.5994, 0.8346], ["Si", 0.438, 0.5066, 0.5362], ["O", 0.6611, 0.853, 0.8405], ["O", 0.7598, 0.8233, 0.5267], ["O", 0.3082, 0.3999, 0.6397], ["O", 0.5863, 0.275, 0.963], ["O", 0.6314, 0.9376, 0.6694], ["O", 0.3097, 0.1383, 0.7579], ["O", 0.4226, 0.9755, 0.6346], ["Al", 0.1335, 0.9355, 0.659], ["Al", 0.7333, 0.0238, 0.649], ["O", 0.451, 0.2372, 0.6401], ["O", 0.584, 0.3432, 0.8901], ["O", 0.2449, 0.9615, 0.6994], ["O", 0.7587, 0.2481, 0.524], ["O", 0.5878, 0.6419, 0.9847], ["O", 0.6257, 0.3529, 0.5945], ["Al", 0.5713, 0.1984, 0.8641], ["Al", 0.6347, 0.6509, 0.9342], ["Al", 0.7859, 0.0889, 0.9003], ["Al", 0.6566, 0.3623, 0.7313], ["Al", 0.2011, 0.8425, 0.7295], ["Al", 0.8161, 0.8325, 0.9363], ["O", 0.1174, 0.0958, 0.4592], ["O", 0.762, 0.11, 0.9569], ["O", 0.6806, 0.2617, 0.829], ["O", 0.4773, 0.6539, 0.7474], ["Al", 0.8194, 0.2615, 0.8493], ["O", 0.7939, 0.249, 0.9027], ["Al", 0.9008, 0.5992, 0.9232], ["O", 0.9006, 0.6578, 0.5073], ["Al", 0.0793, 0.6491, 0.6915], ["Al", 0.3235, 0.1128, 0.8946], ["O", 0.3713, 0.4199, 0.8958]]}, "structure_after_r2scan": {"lattice_angstrom": [[11.782, 0.0, 0.0], [0.0, 11.782, 0.0], [0.0, 0.0, 32.536]], "sites_fractional": [["Ga", 0.0089, 0.9779, 0.4398], ["In", 0.2255, 0.2324, 0.4428], ["Ga", 0.0073, 0.5321, 0.4485], ["In", 0.2493, 0.7343, 0.4591], ["Ga", 0.4599, 0.9771, 0.4491], ["In", 0.8325, 0.2688, 0.4649], ["Ga", 0.5669, 0.5157, 0.4491], ["In", 0.748, 0.7762, 0.4546], ["As", 0.106, 0.3831, 0.4056], ["As", 0.3918, 0.1348, 0.4062], ["As", 0.1322, 0.8525, 0.4024], ["As", 0.4029, 0.6237, 0.4131], ["As", 0.6496, 0.3595, 0.4108], ["As", 0.887, 0.1228, 0.4068], ["As", 0.6018, 0.8746, 0.4073], ["As", 0.8851, 0.65, 0.4042], ["Ga", 0.9984, 0.2499, 0.3608], ["In", 0.2543, 0.0026, 0.3628], ["Ga", 0.0043, 0.7525, 0.3583], ["In", 0.2583, 0.5052, 0.3647], ["Ga", 0.5135, 0.2605, 0.3631], ["In", 0.7443, 0.0005, 0.3633], ["Ga", 0.4965, 0.7454, 0.3615], ["In", 0.7569, 0.5039, 0.3635], ["As", 0.1151, 0.125, 0.3168], ["As", 0.385, 0.375, 0.3168], ["As", 0.1151, 0.625, 0.3168], ["As", 0.385, 0.875, 0.3168], ["As", 0.6151, 0.125, 0.3168], ["As", 0.885, 0.375, 0.3168], ["As", 0.6151, 0.625, 0.3168], ["As", 0.885, 0.875, 0.3168], ["Ga", 0.0, 0.0, 0.2716], ["In", 0.25, 0.25, 0.2716], ["Ga", 0.0, 0.5, 0.2716], ["In", 0.25, 0.75, 0.2716], ["Ga", 0.5, 0.0, 0.2716], ["In", 0.75, 0.25, 0.2716], ["Ga", 0.5, 0.5, 0.2716], ["In", 0.75, 0.75, 0.2716], ["As", 0.1151, 0.375, 0.2263], ["As", 0.385, 0.125, 0.2263], ["As", 0.1151, 0.875, 0.2263], ["As", 0.385, 0.625, 0.2263], ["As", 0.6151, 0.375, 0.2263], ["As", 0.885, 0.125, 0.2263], ["As", 0.6151, 0.875, 0.2263], ["As", 0.885, 0.625, 0.2263], ["Ga", 0.0, 0.25, 0.1811], ["In", 0.25, 0.0, 0.1811], ["Ga", 0.0, 0.75, 0.1811], ["In", 0.25, 0.5, 0.1811], ["Ga", 0.5, 0.25, 0.1811], ["In", 0.75, 0.0, 0.1811], ["Ga", 0.5, 0.75, 0.1811], ["In", 0.75, 0.5, 0.1811], ["As", 0.1151, 0.125, 0.1358], ["As", 0.385, 0.375, 0.1358], ["As", 0.1151, 0.625, 0.1358], ["As", 0.385, 0.875, 0.1358], ["As", 0.6151, 0.125, 0.1358], ["As", 0.885, 0.375, 0.1358], ["As", 0.6151, 0.625, 0.1358], ["As", 0.885, 0.875, 0.1358], ["Ga", 0.0057, 0.9967, 0.0896], ["In", 0.2468, 0.2486, 0.0886], ["Ga", 0.0007, 0.5027, 0.0906], ["In", 0.2403, 0.754, 0.0875], ["Ga", 0.498, 0.0019, 0.0925], ["In", 0.7474, 0.2533, 0.0919], ["Ga", 0.4897, 0.5082, 0.0928], ["In", 0.7488, 0.7518, 0.0913], ["As", 0.104, 0.3754, 0.0432], ["As", 0.39, 0.1215, 0.0446], ["As", 0.1108, 0.8779, 0.0361], ["As", 0.3677, 0.6147, 0.044], ["As", 0.6123, 0.3907, 0.0515], ["As", 0.8887, 0.1288, 0.0489], ["As", 0.6086, 0.8773, 0.0492], ["As", 0.8792, 0.6228, 0.0462], ["Ga", 0.9544, 0.2755, 0.0011], ["In", 0.2513, 0.0156, 0.9942], ["Ga", 0.9549, 0.7661, 0.9994], ["In", 0.2663, 0.4577, 0.9953], ["Ga", 0.4955, 0.2725, 0.0091], ["In", 0.7481, 0.0051, 0.009], ["Ga", 0.4969, 0.7426, 0.0076], ["In", 0.7421, 0.5017, 0.0008], ["O", 0.3586, 0.5305, 0.6945], ["O", 0.1281, 0.5904, 0.4792], ["O", 0.9269, 0.8287, 0.8161], ["O", 0.1656, 0.4429, 0.559], ["O", 0.0822, 0.8267, 0.7605], ["Si", 0.5288, 0.6434, 0.6074], ["O", 0.5469, 0.5636, 0.8965], ["O", 0.3889, 0.3419, 0.973], ["Al", 0.8181, 0.5042, 0.6993], ["O", 0.9282, 0.9843, 0.7593], ["O", 0.3278, 0.9086, 0.4678], ["O", 0.919, 0.8772, 0.4718], ["O", 0.5361, 0.0022, 0.4959], ["O", 0.7902, 0.9087, 0.6069], ["O", 0.992, 0.213, 0.728], ["O", 0.6121, 0.2021, 0.7344], ["Al", 0.9775, 0.714, 0.8439], ["O", 0.8827, 0.448, 0.4744], ["Al", 0.31, 0.0744, 0.7073], ["O", 0.9613, 0.5002, 0.6041], ["O", 0.4706, 0.8897, 0.886], ["Si", 0.0305, 0.4247, 0.9325], ["Al", 0.5532, 0.2025, 0.6001], ["O", 0.0677, 0.0617, 0.6821], ["Al", 0.425, 0.4124, 0.7888], ["Si", 0.9232, 0.9367, 0.594], ["O", 0.2499, 0.1813, 0.6725], ["O", 0.8589, 0.7744, 0.7409], ["O", 0.7858, 0.4353, 0.6515], ["Al", 0.3692, 0.1472, 0.8016], ["O", 0.6936, 0.0018, 0.7878], ["O", 0.5057, 0.5511, 0.5718], ["Al", 0.1047, 0.1341, 0.5089], ["Al", 0.941, 0.0742, 0.7117], ["O", 0.5176, 0.465, 0.4971], ["O", 0.8507, 0.6658, 0.873], ["O", 0.2958, 0.994, 0.9303], ["Al", 0.9129, 0.3013, 0.7634], ["O", 0.9478, 0.5733, 0.8181], ["Al", 0.6328, 0.8995, 0.887], ["O", 0.4955, 0.4802, 0.8291], ["Al", 0.879, 0.1853, 0.5513], ["O", 0.219, 0.214, 0.8928], ["Al", 0.9023, 0.7939, 0.5161], ["O", 0.8552, 0.0956, 0.8484], ["Al", 0.3723, 0.862, 0.928], ["O", 0.4411, 0.178, 0.8982], ["O", 0.333, 0.5808, 0.5199], ["Al", 0.0917, 0.2192, 0.6843], ["O", 0.1287, 0.6485, 0.5715], ["Al", 0.2655, 0.335, 0.8609], ["Al", 0.5272, 0.5442, 0.7074], ["O", 0.2094, 0.8633, 0.6085], ["O", 0.002, 0.909, 0.6312], ["O", 0.8265, 0.0552, 0.6814], ["Si", 0.9506, 0.8442, 0.7672], ["O", 0.8102, 0.3305, 0.9854], ["O", 0.3546, 0.2939, 0.8167], ["Al", 0.4657, 0.3111, 0.9245], ["O", 0.3813, 0.9327, 0.5519], ["O", 0.9435, 0.5735, 0.697], ["Si", 0.2367, 0.7245, 0.8709], ["O", 0.199, 0.798, 0.5206], ["O", 0.1574, 0.0185, 0.5341], ["Al", 0.6919, 0.8283, 0.5738], ["O", 0.2715, 0.8283, 0.8413], ["Al", 0.6405, 0.4249, 0.6377], ["O", 0.6249, 0.8006, 0.7569], ["O", 0.1679, 0.163, 0.9804], ["O", 0.6462, 0.7073, 0.5986], ["O", 0.3009, 0.4816, 0.7732], ["Al", 0.4136, 0.5335, 0.8721], ["O", 0.4759, 0.8914, 0.7944], ["O", 0.502, 0.1319, 0.5591], ["O", 0.9751, 0.4711, 0.8898], ["O", 0.2808, 0.7509, 0.9173], ["O", 0.1689, 0.407, 0.9394], ["Si", 0.8044, 0.5455, 0.4997], ["O", 0.3067, 0.7566, 0.7532], ["O", 0.515, 0.1323, 0.8106], ["Al", 0.7306, 0.2457, 0.9509], ["O", 0.8366, 0.8671, 0.9865], ["O", 0.5968, 0.3418, 0.6793], ["O", 0.9137, 0.0591, 0.5738], ["O", 0.6636, 0.7806, 0.9242], ["O", 0.9781, 0.8409, 0.5598], ["Al", 0.6113, 0.4526, 0.8627], ["O", 0.3859, 0.3742, 0.5499], ["Al", 0.16, 0.449, 0.753], ["Al", 0.7341, 0.6974, 0.7489], ["O", 0.188, 0.3748, 0.7065], ["Si", 0.2525, 0.4602, 0.6739], ["Si", 0.6193, 0.8852, 0.7964], ["O", 0.9256, 0.7247, 0.9428], ["O", 0.1589, 0.5461, 0.6515], ["O", 0.9722, 0.2024, 0.5108], ["O", 0.4255, 0.8483, 0.9767], ["Al", 0.1268, 0.7975, 0.569], ["Si", 0.3109, 0.2454, 0.6331], ["Si", 0.4942, 0.9422, 0.6733], ["Al", 0.6504, 0.152, 0.7834], ["O", 0.121, 0.7737, 0.683], ["O", 0.5554, 0.552, 0.6486], ["O", 0.754, 0.5546, 0.9383], ["O", 0.1012, 0.7048, 0.8695], ["Al", 0.3175, 0.6087, 0.7423], ["O", 0.7518, 0.4841, 0.5387], ["O", 0.9114, 0.324, 0.8211], ["Al", 0.0999, 0.5232, 0.6], ["O", 0.7975, 0.3859, 0.7361], ["Al", 0.3886, 0.9111, 0.8395], ["Si", 0.5058, 0.0025, 0.5439], ["O", 0.422, 0.7274, 0.6117], ["O", 0.4484, 0.8451, 0.7022], ["Al", 0.7333, 0.3499, 0.5566], ["O", 0.751, 0.4733, 0.8513], ["Al", 0.9148, 0.3772, 0.6256], ["O", 0.3281, 0.0505, 0.842], ["Al", 0.4602, 0.7866, 0.7494], ["Al", 0.1883, 0.5703, 0.5287], ["Al", 0.5552, 0.1868, 0.6816], ["O", 0.8495, 0.2951, 0.5864], ["O", 0.6908, 0.584, 0.7142], ["O", 0.2067, 0.2468, 0.507], ["O", 0.2521, 0.2159, 0.5908], ["Al", 0.8423, 0.0465, 0.7978], ["O", 0.9735, 0.5133, 0.9632], ["O", 0.4638, 0.0681, 0.6971], ["O", 0.1499, 0.4022, 0.8432], ["O", 0.306, 0.6141, 0.8555], ["O", 0.8125, 0.1759, 0.7728], ["O", 0.7948, 0.9275, 0.9007], ["O", 0.5906, 0.9304, 0.5711], ["O", 0.164, 0.5898, 0.7316], ["O", 0.0042, 0.2871, 0.9428], ["O", 0.7007, 0.5987, 0.4704], ["O", 0.5298, 0.4217, 0.748], ["O", 0.0322, 0.4062, 0.7719], ["Al", 0.0139, 0.4331, 0.8288], ["Al", 0.154, 0.2497, 0.9399], ["Al", 0.2644, 0.9331, 0.5165], ["O", 0.6402, 0.1342, 0.6381], ["Al", 0.361, 0.8603, 0.602], ["O", 0.635, 0.0572, 0.8819], ["O", 0.0215, 0.3001, 0.6486], ["Al", 0.2522, 0.318, 0.5516], ["O", 0.7393, 0.6346, 0.7969], ["Si", 0.8116, 0.5832, 0.8327], ["Si", 0.4341, 0.4938, 0.5345], ["O", 0.6546, 0.8364, 0.8393], ["O", 0.7567, 0.8116, 0.525], ["O", 0.3007, 0.3828, 0.6377], ["O", 0.5838, 0.2644, 0.9613], ["O", 0.6263, 0.9224, 0.6675], ["O", 0.304, 0.1223, 0.7564], ["O", 0.4177, 0.9612, 0.6334], ["Al", 0.1283, 0.9196, 0.6579], ["Al", 0.7288, 0.0086, 0.6476], ["O", 0.4471, 0.2229, 0.6385], ["O", 0.5781, 0.328, 0.8875], ["O", 0.2396, 0.9445, 0.698], ["O", 0.7538, 0.2352, 0.5221], ["O", 0.5851, 0.63, 0.984], ["O", 0.6217, 0.3386, 0.5931], ["Al", 0.5656, 0.1834, 0.8624], ["Al", 0.6286, 0.6374, 0.9332], ["Al", 0.7807, 0.075, 0.899], ["Al", 0.6517, 0.3458, 0.7305], ["Al", 0.1959, 0.8251, 0.7278], ["Al", 0.8096, 0.8207, 0.9356], ["O", 0.1135, 0.091, 0.4566], ["O", 0.7595, 0.0983, 0.9554], ["O", 0.675, 0.2451, 0.8266], ["O", 0.4725, 0.6371, 0.7448], ["Al", 0.8132, 0.2459, 0.8475], ["O", 0.7882, 0.2354, 0.9006], ["Al", 0.8951, 0.5865, 0.9215], ["O", 0.8975, 0.6466, 0.5055], ["Al", 0.0744, 0.6319, 0.6901], ["Al", 0.3175, 0.0989, 0.8933], ["O", 0.3659, 0.4044, 0.8939]]}, "definitions": "The barrier for holes is the channel's valence edge less the insulator's, and that for electrons is the insulator's conduction edge less the channel's. By our own rule, the glass's valence edge passes over one filled level for every 20 anions, which in oxides usually puts it 0.2 to 0.7 eV under the highest, and with nitrogen can put it further. Its conduction edge passes over up to as many empty levels that are spread over fewer than ten atoms.", "run_times": ["r²SCAN and HSE06 on the channel's crystal in our DFT code (8 atoms): 279 s on 16 vCPUs (AMD EPYC).", "melt, quench and vibrations of the glass with PET-MAD, 6 runs (117 atoms): 1,820 to 1,961 s each on 4 vCPUs (AMD EPYC).", "r²SCAN relaxation of the glass in our DFT code, 6 runs (117 atoms): 81 to 266 s each on 16 vCPUs (AMD EPYC).", "levels of the glass in our DFT code, once with HSE06 and twice with dielectric-dependent PBE0, 6 runs (117 atoms): 115 to 319 s each on 16 vCPUs (AMD EPYC).", "melt and quench of the insulator on the channel with PET-MAD, 10 runs (269 atoms): 1,323 to 1,539 s each on 16 vCPUs (AMD EPYC).", "r²SCAN relaxation of the stack in our DFT code, 10 runs (269 atoms): 243 to 863 s each on 16 vCPUs (AMD EPYC, Intel Xeon)."]}